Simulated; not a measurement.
{"material": "amorphous Si₆₅Sc₂₈Y₇ oxide", "family": "silicate, aluminate and oxynitride glasses", "design": {"Al": 0, "Mg": 0, "Sr": 0, "La": 0, "Y": 7, "Sc": 28, "Ta": 0, "Ti": 0, "nitrogen": 0}, "nominal_atomic_percent": {"Si": 23.01, "Sc": 9.91, "Y": 2.48, "O": 64.6}, "method": "A learned potential (a NEP fitted to r²SCAN) cooled 16 melts of about 401 atoms from 3920 K at 7 K/ps in LAMMPS. Anions were kept from pairing in the melts, and any percentage of N in the name is of the anions. The densities and neighbours are the potential's, at 300 K, over the 16 that stayed amorphous. The mean coordination counts the anions around a cation, which lie within 2.75 Å of Sc, 2.1 Å of Si and 3 Å of Y. The neighbours are counted in the same way. The rest are means over small cells, which the potential quenched faster. r²SCAN in the DFT code relaxed the atoms without spin, in a cell whose volume the potential had set, and HSE06 was run on the result. A gap lies between a cell's highest filled and lowest empty levels at Γ, so tail and defect states count. The formation energy is from the elements' crystals and O₂ and N₂ molecules, with no correction. The quench is many orders of magnitude faster than any real melt's, and the glass has no hydrogen or pores, so a deposited film may be denser or lighter. This composition may crystallise or unmix when it is really melted.", "check_against_measurements": {"summary": "This method's density was compared with 56 measurements on bulk silicate, aluminate and oxynitride glasses, of which 23 were new after the potential's last refit. It was 4% low on average and 11% low at worst, in the only glass with Ta, and a change between two glasses was off by 3.7% (root mean square). Only one glass had Ti, and every one with nitrogen also had Mg, Sr, Sc, Y or La. The number density is the same quantity over the known mean mass, so it has the same errors. No deposited film was compared, and nor was any gap, formation energy or coordination number.", "properties": {"density": {"bar": "met", "least_change_taken_as_resolved": "8%"}, "number density": {"bar": "met", "least_change_taken_as_resolved": "8%"}}}, "density_g_per_cm3": {"mean": 2.79, "standard_error": 0.013}, "atoms_per_nm3": {"mean": 71.653, "standard_error": 0.304}, "mean_coordination": {"mean": 4.611, "standard_error": 0.01}, "formation_energy_ev_per_atom": {"mean": -3.167, "standard_error": 0.003}, "r2scan_gap_ev": {"mean": 4.475, "standard_error": 0.062}, "hse06_gap_ev": {"mean": 5.818, "standard_error": 0.063}, "each_glass_density_g_per_cm3": [2.792, 2.656, 2.793, 2.775, 2.776, 2.789, 2.843, 2.872, 2.756, 2.859, 2.733, 2.845, 2.815, 2.799, 2.77, 2.77], "neighbours": {"Sc": {"O": {"number": 5.561, "distance_angstrom": 2.151}}, "Si": {"O": {"number": 4.002, "distance_angstrom": 1.631}}, "Y": {"O": {"number": 6.468, "distance_angstrom": 2.363}}}, "small_cells": {"asked": 6, "relaxed": 6, "with_hse06": 6, "whose_relaxation_ended_early": 0, "with_crystalline_order": 0}, "run_times": ["a learned potential's quench at 7 K/ps in LAMMPS, 4 melts to a run, 4 runs (401 atoms): 3,614 to 4,627 s each on 4 vCPUs (AMD EPYC).", "a learned potential's quench of 6 small cells in LAMMPS (79 atoms): 202 s on 4 vCPUs (AMD EPYC).", "r²SCAN relaxation, 6 runs (79 to 82 atoms): 44 to 86 s each on 16 vCPUs (Intel Xeon).", "r²SCAN single point, 6 runs (79 to 82 atoms): 7 to 11 s each on 16 vCPUs (Intel Xeon).", "HSE06 single point, 6 runs (79 to 82 atoms): 21 to 31 s each on 16 vCPUs (Intel Xeon)."]}